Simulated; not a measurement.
{"formula": "Sc4GeTe3", "space_group": "I4/mmm", "property": "plasma frequency and Fermi velocity", "method": {"name": "r²SCAN", "program": "The DFT code and BoltzTraP2 26.3.1", "known_error": "In our tests on 28 metals, its plasma frequencies missed the measured ones by 13% in the median and were mostly too high, most of all in the magnets Fe and FeSn, at 1.7 and 2.6 times the measured."}, "notes": ["BoltzTraP2 interpolated the bands from 105 irreducible k-points. The sums over the Fermi surface are at 300 K, without spin–orbit coupling. The plasma frequency is Drude's, unscreened. All electrons are taken to have one mean free path λ, which isn't calculated. Correlations that make electrons heavier are left out."], "caution": "The crystal's structure or ground state is in some doubt; see the notes after the results.", "structure": {"cell": {"a": 5.779, "c": 11.743}, "sites": [["Sc", "4c", 0, 0.5, 0], ["Sc", "4e", 0, 0, 0.2252], ["Ge", "2a", 0, 0, 0], ["Te", "2b", 0, 0, 0.5], ["Te", "4d", 0, 0.5, 0.25]], "relaxed_in": "r²SCAN", "starting_structure": "a calculated one from the Alexandria database"}, "values": {"plasma_frequency_eV": 3.49, "rms_fermi_velocity_1e5_m_per_s": 4.89, "resistivity_times_mean_free_path_1e-16_ohm_m2": 20.8, "lowest_plasma_frequency_eV": 2.43, "highest_plasma_frequency_eV": 3.91, "resistivity_times_mean_free_path_along_best_axis_1e-16_ohm_m2": 17.1, "resistivity_times_mean_free_path_along_worst_axis_1e-16_ohm_m2": 36.6}, "ground_state": {"method": "r²SCAN", "program": "dft", "energy_above_hull_meV_per_atom": 49, "magnetic_order": "none"}, "notes_on_the_results": {"notes": ["The plasma frequency is 3.91 eV in the ab plane and 2.43 along c, with a root mean square of 3.49. On their own k-mesh, these sums have 0.48 states per eV and atom at the Fermi level.", "The resistivity times λ is 17.1 × 10⁻¹⁶ Ω m² in the ab plane and 36.6 along c, with a harmonic mean of 20.8.", "The remaining notes are on the crystal's structure and ground state.", "Another structure of this formula, one from Alexandria in space group Cmmm, lies 34 meV per atom below the crystal."]}, "run_times": {"this_property": ["r²SCAN single point with band energies, 2 runs (8 atoms, 245 k-points): 16 s (bands at 46 k-points) and 27 s (bands at 105 k-points) on 4 vCPUs (AMD EPYC).", "r²SCAN single point with band energies (8 atoms, 245 k-points, bands at 320 k-points): 16 s on 16 vCPUs (AMD EPYC).", "BoltzTraP2, band interpolation and Boltzmann transport, 2 runs (8 atoms, 6 bands): 5 s (46 irreducible k-points) and 6 s (105 irreducible k-points) on 4 vCPUs (AMD EPYC).", "Together these used 7.9 vCPU-minutes."]}}